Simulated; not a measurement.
{"formula": "K2Li14Zr3O14", "space_group": "Immm", "property": "orbital make-up of the electronic states", "method": {"name": "r²SCAN, with Löwdin's projections of the states", "program": "our DFT code", "known_error": "In our tests on 61 crystals, our DFT code and VASP agreed within 0.05 eV on a centre and 1 point on a share nine times in ten, but another choice of orbitals often changes a share by 10 to 60% of itself, and typically moves a centre by 0.1 eV, or by 0.3 for an early metal's d and 0.7 for a metal's p."}, "notes": ["Our DFT code projects the states on free atoms' orbitals, made orthogonal by Löwdin's method, and our own script averages over energy, so counts and shares are approximate.", "A shell's centre is the mean energy of the middle 80% of its filled states, over all its element's atoms, and its marks are the means around their 10% and 90% points. Its count includes its share of the bonds, so a formally empty shell has one too.", "What a shell has below the lowest energy that is counted, as in the 2s bands of N, O and F, is left out, so its count can be short.", "Energies are from the valence-band top, and states are counted down to −12 eV, or −17 for K 3p. A shell may have gaps between its marks, so its centre is a mean and needn't be a level. Weight in a distant band can pull a mark far out, and the centre too.", "The shares of the highest filled and the lowest empty state are means over any states that are degenerate with them. Those within 0.3 eV can differ, since a flatter band nearby can outweigh that state.", "The remaining notes are on the crystal's structure and ground state.", "The gap in r²SCAN is typically 20 to 30% too narrow, by our tests."], "caution": "Some of these results are doubtful; see the notes after them.", "values": {"filled_shells": {"K 3p": {"electrons_per_atom": 6.0, "centre_eV": -12.82, "lower_mark_eV": -13.0, "upper_mark_eV": -12.7}, "Zr 4d": {"electrons_per_atom": 1.9, "centre_eV": -2.52, "lower_mark_eV": -3.2, "upper_mark_eV": -1.5}, "O 2p": {"electrons_per_atom": 5.2, "centre_eV": -1.43, "lower_mark_eV": -2.8, "upper_mark_eV": -0.3}}, "shares_within_0.3_eV_of_the_valence_band_top_percent": {"O 2p": 97, "the rest": 3}, "shares_within_0.3_eV_of_the_conduction_band_bottom_percent": {"Zr 4d": 46, "O 2p": 11, "the rest": 44}, "shares_of_the_highest_filled_state_percent": {"O 2p": 97, "the rest": 3}, "shares_of_the_lowest_empty_state_percent": {"Zr 4d": 9, "O 2p": 5, "the rest": 85}}, "structure": {"cell": {"a": 7.25, "b": 7.773, "c": 12.468}, "sites": [["K", "4e", 0.2623, 0, 0], ["Li", "4g", 0, 0.3458, 0], ["Li", "8l", 0, 0.3581, 0.2706], ["Li", "16o", 0.2274, 0.3411, 0.1354], ["Zr", "2c", 0.5, 0.5, 0], ["Zr", "4i", 0, 0, 0.2277], ["O", "4f", 0.2121, 0.5, 0], ["O", "8l", 0, 0.1799, 0.3721], ["O", "8l", 0, 0.2093, 0.129], ["O", "8m", 0.2863, 0, 0.2453]], "relaxed_in": "r²SCAN", "starting_structure": "a measured one from the Crystallography Open Database"}, "ground_state": {"method": "r²SCAN", "program": "our DFT code", "energy_above_hull_meV_per_atom": 0, "magnetic_order": "none"}, "notes_on_the_results": {"notes": ["The highest energy at which K 3p holds most of the states is −12.68 eV, and the next band begins 9.35 eV above that.", "The rest of the states lies in shells that aren't named, such as most elements' outer s, or in no orbital, as between the atoms. At the conduction-band bottom it is so large that the named shells are a poor description. Most metals' empty p shells aren't projected on, so their neighbours' counts and shares take in part of that weight."]}, "run_times": {"this_property": ["Our DFT code, r²SCAN single point with density of states (33 atoms, 4×4×4 k-mesh, 9×9×9 k-mesh for the density of states): 42 s on 16 vCPUs (AMD EPYC)."]}}